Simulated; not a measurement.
{"formula": "Ba2Ag3Al4Ge", "space_group": "P-4m2", "property": "relaxed structure and formation energy", "method": {"name": "r²SCAN", "program": "dft", "known_error": "On alloys and other crystals with few anions or none in our tests, it missed measured formation enthalpies by 0.05 eV per atom and volumes by 1.5% on average. Its competing phases and elements may have used any of our builds. Put on one zero, their energies agreed within 0.13 meV per atom in nine of ten, but about one magnetic run in fifty ended in another state."}, "notes": ["A learned potential took the relaxation's first steps, and DFT finished it. No distortion of lower symmetry was looked for, except any that an order of spins or orbitals brings, so the crystal may be unstable against one.", "The hull is built from a list of measured and predicted phases of these elements, in the same method. Most of those were relaxed by a learned potential and then loosely by DFT, which in a few left the potential's cell as it was.", "In our tests the cohesive energies of 22 transition metals missed by 0.4 eV per atom on average, and a compound carries its elements' errors in proportion.", "The states at the Fermi level are averaged over about 0.1 eV.", "A label such as Ag1 counts that element's sites, in the structure's order.", "The formation energy is relative to bcc Ba, fcc Ag, fcc Al and diamond Ge.", "Our list of phases has no other structure of this formula, so none was compared."], "structure": {"cell": {"a": 4.584, "c": 11.137}, "sites": [["Ba", "2g", 0, 0.5, 0.2469], ["Ag", "1a", 0, 0, 0], ["Ag", "2g", 0, 0.5, 0.6276], ["Al", "1c", 0.5, 0.5, 0.5], ["Al", "1d", 0, 0, 0.5], ["Al", "2g", 0, 0.5, 0.8734], ["Ge", "1b", 0.5, 0.5, 0]], "relaxed_in": "r²SCAN", "before_relaxation": {"source": "a calculated one from the Alexandria database", "space_group": "P-4m2", "cell": {"a": 4.619, "c": 11.148}, "sites": [["Ba", "2g", 0, 0.5, 0.248], ["Ag", "1a", 0, 0, 0], ["Ag", "2g", 0, 0.5, 0.6269], ["Al", "1c", 0.5, 0.5, 0.5], ["Al", "1d", 0, 0, 0.5], ["Al", "2g", 0, 0.5, 0.8714], ["Ge", "1b", 0.5, 0.5, 0]]}}, "values": {"formation_energy_eV_per_atom": -0.262, "energy_above_hull_meV_per_atom": 111, "cohesive_energy_eV_per_atom": 3.35, "band_gap_eV": 0.0, "states_at_fermi_level_per_eV_per_atom": 0.61, "unenhanced_sommerfeld_coefficient_mJ_per_K2_per_mol_of_atoms": 1.43, "density_g_per_cm3": 5.53, "volume_Å3_per_atom": 23.41, "magnetic_order": "none", "dimensions_of_bonding": 3, "is_polar": false, "nearest_neighbours_Å": {"Ag–Al": 2.69, "Al–Ge": 2.69, "Ba–Al": 3.51}, "neighbours": {"Ba": "8 Al (4 at 3.51 and 4 at 3.63 Å), 6 Ag (4 at 3.53 and 2 at 3.58 Å) and 2 Ge at 3.58 Å", "Ag1": "4 Al at 2.69 Å, 4 Ge at 3.24 Å and 4 Ba at 3.58 Å [distorted cuboctahedron]", "Ag2": "5 Al (4 at 2.70 and 1 at 2.74 Å) and 4 Ba at 3.53 Å", "Al1 and Al2": "4 Ag at 2.70 Å, 4 Al at 3.24 Å and 4 Ba at 3.63 Å", "Al3": "3 Ag (2 at 2.69 and 1 at 2.74 Å), 2 Ge at 2.69 Å and 4 Ba at 3.51 Å", "Ge": "4 Al at 2.69 Å, 4 Ag at 3.24 Å and 4 Ba at 3.58 Å [distorted cuboctahedron]"}, "lowest_mixture_of_other_formulas": [{"formula": "Ba2Ag5Al5", "space_group": "Amm2", "share_of_atoms": 0.72, "formation_energy_eV_per_atom": -0.306, "structure_is_from": "the Materials Project"}, {"formula": "BaAlGe", "space_group": "P-6m2", "share_of_atoms": 0.18, "formation_energy_eV_per_atom": -0.572, "structure_is_from": "the Materials Project"}, {"formula": "BaAl2Ge2", "space_group": "Pnma", "share_of_atoms": 0.1, "formation_energy_eV_per_atom": -0.495, "structure_is_from": "the Materials Project"}], "energy_above_that_mixture_meV_per_atom": 111}, "notes_on_the_results": {"notes": ["No lower state came from starting with parallel spins."]}, "run_times": {"relaxation_and_ground_state": ["The learned potential PET-MAD, first guess at the structure, which DFT may not use (10 atoms): 11 s on 4 vCPUs (AMD EPYC).", "r²SCAN single point, 5 runs (10 atoms): from 10 s (36 k-points, spin-polarised) to 34 s (384 k-points) on 4 vCPUs (Intel Xeon), summing to 1.9 min.", "r²SCAN relaxation (10 atoms, 192 k-points, 5 steps): 10 s on 16 vCPUs (Intel Xeon).", "r²SCAN single point with band energies (10 atoms, 196 k-points, bands at 111 k-points): 10 s on 16 vCPUs (AMD EPYC).", "Together these used 14 vCPU-minutes."]}}